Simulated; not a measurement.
{"formula": "NiSnTe4", "space_group": "P2/m", "property": "Mössbauer parameters", "of": {"nucleus": "119Sn"}, "method": {"name": "r²SCAN+rVV10", "program": "our DFT code", "known_error": "In our tests its isomer shifts missed 27 measured ones by 0.12 mm/s on average, and its splittings were typically a quarter off, and too large for tin(II)."}, "notes": ["The parameters are for atoms at rest. Velocities are for the γ ray of 23.87 keV. The splitting has the sign of eQVzz, for the excited level's tabulated quadrupole moment Q of −132 mb (Stone, IAEA, INDC(NDS)-0833, 2021).", "The isomer shift is against CaSnO₃ or SnO₂, from the density at the nucleus by a straight line that is fitted to the measured shifts of 27 sites. How well it ranks similar crystals hasn't been tested.", "Spin–orbit coupling is left out, which can move the gradients at and beside Sn and Te. In our tests it moved some heavy elements' by next to nothing, and Bi's in Bi₂Se₃ by over half."], "caution": "The crystal's structure or ground state is in some doubt; see the notes after the results.", "values": {"sites": {"Sn": {"isomer_shift_mm_per_s": 2.25, "quadrupole_splitting_mm_per_s": 0.28, "Vzz_1e21_V_per_m2": -3.28, "asymmetry": 0.42, "Vzz_axis": "towards a neighbouring Te"}}}, "structure": {"cell": {"a": 5.719, "b": 3.982, "c": 7.11, "beta": 93.17}, "sites": [["Ni", "1a", 0, 0, 0], ["Sn", "1f", 0, 0.5, 0.5], ["Te", "2m", 0.317, 0, 0.336], ["Te", "2n", 0.2281, 0.5, 0.8806]], "relaxed_in": "r²SCAN+rVV10", "starting_structure": "a calculated one from the Alexandria database"}, "ground_state": {"method": "r²SCAN+rVV10", "program": "our DFT code", "energy_above_hull_meV_per_atom": 65, "magnetic_order": "none"}, "repeats": [{"of": "a Mössbauer calculation", "report": ["Mössbauer parameters of ¹¹⁹Sn, by VASP in r²SCAN+rVV10, for the crystal at rest and without moments. Every atom is held where it was in our DFT code's calculation of the quadrupole splitting.", "Sn: quadrupole splitting +0.29 mm/s, from Vzz = −3.33 towards a neighbouring Te and η = 0.55.", "Vzz is in 10²¹ V/m², and the splitting is for Q = −132 mb.", "Spin–orbit coupling is left out, which can move the gradients at and beside Sn and Te.", "By ABINIT in r²SCAN, with every atom held where it was in our DFT code's calculation, the isomer shift of ¹¹⁹Sn is +2.26 mm/s at Sn. ABINIT freezes the core electrons, so it has a straight-line calibration of its own, which misses 27 measured sites by 0.12 mm/s on average.", "ABINIT's shift is for our DFT code's structure, and comes from a line of its own, fitted to nearly the same measured crystals. It leaves out the dispersion correction. The number of sites follows from the structure, which the repeat holds, so it isn't checked."]}], "notes_on_the_results": {"notes": ["By Löwdin's projections, Sn's valence shell holds 1.54 s and 2.26 p electrons, of which the p orbital along the axis of Vzz holds 0.77 electrons, and the two across it 0.75 each on average. These counts move charge from anions to cations, so they compare only between sites with like neighbours, and to about 0.03 electron. In our tests an imbalance of under 0.2 electron followed the gradient poorly. In a few test crystals an s electron was worth about +3.6 mm/s of shift, and a p electron −0.4.", "The remaining notes are on the crystal's structure and ground state.", "The crystal's strongest bonds, judged by their lengths, formed layers before its relaxation, and now form a three-dimensional network."]}, "run_times": {"this_property": ["Our DFT code, r²SCAN+rVV10 single point with electric field gradients, 2 runs (6 atoms): 17 s (1,120 k-points) and 45 s (2,464 k-points) on 16 vCPUs (AMD EPYC).", "Our DFT code, r²SCAN+rVV10 single point (6 atoms, 560 k-points): 18 s on 16 vCPUs (AMD EPYC).", "Together these used 21 vCPU-minutes."]}}